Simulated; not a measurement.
{"formula": "Ta2Nb8Rh", "space_group": "C2/m", "property": "Bader charges", "method": {"name": "r²SCAN, with Bader's analysis of the density", "program": "our DFT code", "known_error": "In our tests on over 100 crystals, our DFT code's and VASP's mean charges of an element differed by 0.01 e in the median, and by about 0.3 e at most, in perchlorates, where our DFT code's match a calculation with all the electrons."}, "notes": ["Sites are numbered by element in the order of the structure's list, and are given only where an element's atoms differ by 0.05 e or more.", "A Bader charge is not an oxidation state: in a salt it's usually smaller, and in an alloy it also counts how the atoms share the space.", "Our own script averages the atoms' charges, and gives any maximum of the density on a bond between two like atoms of a non-metal or metalloid to those atoms.", "Electrons between the atoms, as in an electride, count as an atom's unless the density has a maximum there.", "The values leave out spin–orbit coupling."], "values": {"mean_charges_e": {"Ta": -0.13, "Nb": 0.21, "Rh": -1.44}, "charges_of_unlike_sites_e": {"Nb1": 0.17, "Nb2": 0.22, "Nb3": 0.14, "Nb4": 0.32}, "mean_basin_volumes_Å3": {"Ta": 18.7, "Nb": 16.9, "Rh": 20.6}}, "structure": {"cell": {"a": 15.209, "b": 4.67, "c": 5.434, "beta": 90.28}, "sites": [["Ta", "4i", 0.3645, 0, 0.1825], ["Nb", "4i", 0.0895, 0, 0.5501], ["Nb", "4i", 0.1807, 0, 0.0927], ["Nb", "4i", 0.2732, 0, 0.6381], ["Nb", "4i", 0.4549, 0, 0.7266], ["Rh", "2a", 0, 0, 0]], "relaxed_in": "r²SCAN", "starting_structure": "a calculated one from the Alexandria database"}, "ground_state": {"method": "r²SCAN", "program": "our DFT code", "energy_above_hull_meV_per_atom": 40, "magnetic_order": "none"}, "run_times": {"this_property": ["Our DFT code, r²SCAN single point with Bader charges (11 atoms, 480 k-points): 21 s on 16 vCPUs (AMD EPYC)."]}}